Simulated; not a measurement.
{"material": "amorphous SiO₂/largely crystalline HfO₂ with an oxide layer of 50% Po and 50% Y, at 3.6×10¹⁴ cations/cm²", "family": "thinner and thicker dipole layers between amorphous silica and largely crystalline hafnia", "design": {"dopant": "Y", "codopant": "Po", "share": 50, "cations": 4}, "added_cations_1e14_per_cm2": {"Po": 1.81, "Y": 1.81}, "method": "Learned potentials made this structure. NEP89 quenched the two films, and PET-MAD relaxed them, and then, with every mass set to 25 u, melted the middle of the stack at 5000 K, held it at 3200 K for 4.5 ps, cooled it to 1400 K in 9 ps and then to 100 K, and relaxed it. r²SCAN at 500 eV (PAW, Γ point, dipole correction) then relaxed it for up to 12 steps, towards 0.12 eV/Å. Atoms tagged 0 stayed where the potentials put them, and those tagged 2 moved as one body. The undoped stacks' and crystalline oxides' values were calculated beforehand in the DFT code, with the same PAW files. A threshold shift is the vacuum step of a blank, which is the same stack with a layer of HfO₂, less this stack's. The blank's layer has as many cations as this one. What HSE06 adds to the blank is taken from a blank with eight. No cell was tested for whether bonds still join the silica to the hafnia.", "check_against_measurements": "At this dose the method failed its check. With La, Al and Y, mean shifts from the blank were 0.165 V off, where predicting no shift gives 0.166, though the three came out in the measured order. From the stack with no layer, which wasn't the check's zero, they were 0.05 V off. The measured values were interpolated or scaled from other doses, and the other elements and quantities are unchecked at this one. No measured shift was compared for Po. Measured with Y alone, in other stacks: −0.14 V for 0.1 nm of its oxide, and −0.22 V for 0.7 nm (Zheng et al., IEEE Transactions on Electron Devices, 2022).", "limits": "There is no silicon channel, gate metal or fixed charge, and the layer was put at the interface by hand. The potentials have no explicit long-range electrostatics. PET-MAD's energies favour large dipoles more than r²SCAN's do, so it probably exaggerates differences between layers. The slab's free faces can set its gap. The melt's height is fixed by an assumed volume for each oxide, which the added thickness mostly repeats.", "note": "This is one small glass. Its step scatters from glass to glass by 0.6 to 1.2 V, depending on the layer, so only the mean of many is a prediction. A state's shares are as the DFT code divides it among the atoms, and another division would give other shares.", "zero_of_the_shifts": "The blank only adds HfO₂ to HfO₂, which should shift nothing, yet its vacuum step lies 0.21 ± 0.05 V from that of the stack with no layer, for an unknown cause. So the zero of these shifts is unsure by about that much, and those from the blank were mostly more negative than the measured ones.", "threshold_shift_of_all_cells_V": {"mean": -0.517, "standard_error": 0.073, "cells": 127, "mean_from_the_stack_with_no_layer": -0.297}, "r2SCAN": {"vacuum_step_hafnia_less_silica_eV": -0.851, "slab_gap_eV": 4.312, "highest_filled_state_shares": {"O": 0.9, "Si": 0.01, "Hf": 0.02, "Y": 0.01, "Po": 0.07}, "lowest_empty_state_shares": {"O": 0.5, "Si": 0.15, "Hf": 0.04, "Y": 0.0, "Po": 0.3}, "threshold_shift_V": -0.94, "largest_force_left_eV_per_angstrom": 0.455, "dopants": {"Po": {"effective_coordination_number": 3.79, "oxygen_bond_angstrom": 2.089, "share_of_its_oxygens_on_Si": 0.57, "share_of_its_oxygens_on_Hf": 0.29}, "Y": {"effective_coordination_number": 6.5, "oxygen_bond_angstrom": 2.333, "share_of_its_oxygens_on_Si": 0.27, "share_of_its_oxygens_on_Hf": 0.8}}, "Si_O_Si_bridges": 41, "oxygens_on_one_Si": 13, "O_O_bonds": 0}, "structure_from_the_learned_potentials": {"cell_angstrom": [10.5, 10.5, 28.0], "elements": "O Si O O O O O O O O O O O Si Si Si O O Si Si O O O O Si Si O Si Si O Si O Si O O O O Si O Si Si O O O Si O O O O O Si O O O O O O O Si O Si O Si O O Si Si Si Si O O O O Hf O O O Hf O O O Hf O O Hf O O Hf Hf O O Hf O O O O Hf O O O O Hf Hf O Hf O Hf Hf O Hf O O O Hf O O Hf O O Hf O O O Hf Hf O Hf O O O O Hf Hf O O Hf O O O O O Hf O O O O Y Y O Po Po O O O O", "tags": "10011000111011110011001000001110011011000111110101101001111000011100110012112122211122112221111112212122222121121222112122112111221221122111222111111111111", "positions_angstrom": [[7.379, 8.575, 12.243], [8.002, 7.991, 6.074], [7.133, 3.147, 7.444], [8.162, 6.273, 9.336], [1.379, 6.215, 10.618], [8.863, 3.274, 5.537], [6.727, 7.056, 5.687], [1.797, 2.548, 8.524], [9.112, 9.948, 17.014], [3.247, 5.865, 14.832], [3.396, 7.913, 9.95], [3.029, 1.208, 6.61], [9.494, 7.693, 13.559], [7.251, 9.236, 10.775], [0.742, 4.872, 11.317], [1.883, 6.02, 15.687], [7.755, 9.486, 5.412], [6.931, 1.698, 5.188], [3.595, 4.095, 11.719], [3.967, 1.099, 11.884], [6.109, 5.636, 7.82], [7.339, 0.576, 7.548], [0.128, 3.88, 10.155], [2.779, 5.827, 8.425], [5.842, 5.8, 6.233], [6.678, 1.872, 8.315], [9.803, 2.257, 7.992], [6.895, 0.259, 5.989], [4.324, 9.238, 9.724], [6.147, 10.107, 16.891], [9.74, 6.11, 13.816], [10.271, 7.116, 8.205], [10.006, 3.238, 6.674], [4.01, 2.604, 11.168], [7.704, 2.642, 15.001], [5.298, 10.439, 5.992], [7.423, 2.37, 9.631], [4.205, 4.53, 14.625], [10.113, 4.796, 7.12], [2.876, 5.554, 6.826], [8.895, 7.682, 8.863], [7.242, 0.328, 10.842], [3.432, 3.198, 15.187], [5.873, 8.772, 10.018], [8.697, 9.025, 13.107], [1.987, 4.086, 12.046], [8.03, 8.326, 7.658], [3.826, 5.353, 10.724], [1.516, 6.285, 6.24], [2.914, 1.043, 13.056], [10.192, 0.918, 12.032], [4.183, 9.732, 8.157], [7.198, 5.048, 17.957], [0.881, 2.665, 6.025], [4.234, 6.1, 6.102], [8.634, 8.728, 10.023], [0.594, 10.055, 18.718], [3.87, 10.457, 10.71], [2.852, 6.384, 9.931], [3.01, 3.944, 6.632], [10.464, 6.344, 6.781], [6.355, 4.455, 5.417], [4.367, 0.51, 7.195], [10.152, 5.335, 12.421], [0.276, 1.314, 10.515], [6.862, 5.376, 9.211], [2.219, 2.569, 6.944], [7.271, 3.165, 5.832], [0.346, 2.468, 9.33], [6.381, 4.56, 10.406], [9.401, 7.14, 5.775], [5.075, 1.674, 8.098], [8.222, 9.969, 14.327], [9.201, 10.145, 22.384], [8.958, 1.998, 12.305], [0.602, 2.61, 15.462], [5.701, 8.681, 20.991], [9.168, 5.895, 18.522], [2.201, 0.904, 20.804], [2.202, 3.43, 20.993], [7.452, 0.938, 22.76], [7.499, 8.637, 17.56], [2.036, 7.368, 16.692], [7.448, 9.975, 19.016], [7.45, 7.563, 21.281], [3.95, 6.189, 22.752], [9.193, 7.432, 17.17], [2.128, 6.075, 18.684], [2.202, 10.146, 22.386], [3.952, 8.997, 22.812], [9.199, 0.899, 20.801], [4.032, 3.178, 17.237], [7.466, 1.976, 19.222], [4.49, 4.365, 13.049], [0.436, 2.071, 19.171], [7.489, 7.283, 19.174], [5.635, 6.153, 18.658], [3.952, 0.939, 22.756], [2.202, 8.679, 20.994], [9.292, 2.044, 17.226], [5.702, 6.155, 20.799], [0.33, 8.82, 17.212], [3.951, 2.314, 21.285], [9.201, 3.424, 20.996], [5.702, 4.898, 22.381], [7.448, 3.749, 22.811], [3.95, 7.565, 21.283], [7.578, 4.331, 15.9], [7.45, 8.997, 22.808], [2.079, 1.329, 14.885], [3.997, 2.094, 19.16], [0.453, 3.746, 22.811], [9.406, 4.646, 16.918], [5.702, 10.148, 22.384], [9.203, 8.676, 20.993], [0.449, 6.187, 22.761], [0.384, 3.293, 17.406], [1.303, 10.132, 15.968], [9.205, 6.148, 20.8], [2.28, 0.749, 18.756], [2.196, 6.153, 20.802], [3.952, 3.748, 22.81], [1.867, 4.88, 16.85], [9.132, 0.786, 18.722], [0.451, 7.559, 21.286], [5.778, 7.51, 17.202], [5.804, 0.852, 18.631], [3.864, 10.117, 18.381], [0.452, 8.996, 22.812], [7.451, 6.19, 22.752], [4.058, 4.861, 18.328], [2.201, 4.897, 22.384], [7.45, 2.311, 21.286], [0.563, 7.39, 18.983], [3.816, 7.26, 19.145], [0.452, 2.311, 21.285], [5.701, 3.431, 20.99], [8.444, 5.446, 14.494], [0.451, 4.826, 18.931], [5.141, 8.961, 14.648], [5.704, 0.905, 20.804], [9.202, 4.896, 22.384], [0.449, 0.936, 22.756], [2.263, 2.115, 17.279], [3.866, 0.524, 15.648], [5.483, 4.642, 15.618], [4.062, 8.832, 16.58], [9.325, 1.254, 15.158], [5.438, 0.967, 12.617], [7.052, 2.238, 11.608], [5.774, 0.318, 14.833], [9.667, 9.884, 12.087], [0.455, 1.069, 13.45], [0.571, 6.096, 14.788], [5.707, 2.236, 17.177]]}, "structure_after_r2SCAN": {"cell_angstrom": [10.5, 10.5, 28.0], "elements": "O Si O O O O O O O O O O O Si Si Si O O Si Si O O O O Si Si O Si Si O Si O Si O O O O Si O Si Si O O O Si O O O O O Si O O O O O O O Si O Si O Si O O Si Si Si Si O O O O Hf O O O Hf O O O Hf O O Hf O O Hf Hf O O Hf O O O O Hf O O O O Hf Hf O Hf O Hf Hf O Hf O O O Hf O O Hf O O Hf O O O Hf Hf O Hf O O O O Hf Hf O O Hf O O O O O Hf O O O O Y Y O Po Po O O O O", "tags": "10011000111011110011001000001110011011000111110101101001111000011100110012112122211122112221111112212122222121121222112122112111221221122111222111111111111", "positions_angstrom": [[7.543, 8.176, 12.08], [8.002, 7.991, 6.074], [7.133, 3.147, 7.444], [8.129, 6.321, 9.392], [1.355, 6.223, 10.528], [8.863, 3.274, 5.537], [6.727, 7.056, 5.687], [1.797, 2.548, 8.524], [9.431, 10.01, 16.581], [3.412, 5.83, 14.424], [3.351, 8.036, 9.931], [3.029, 1.208, 6.61], [9.538, 7.417, 13.582], [7.312, 9.218, 10.836], [0.783, 4.834, 11.207], [2.038, 5.91, 15.273], [7.755, 9.486, 5.412], [6.931, 1.698, 5.188], [3.675, 4.218, 11.464], [4.02, 1.436, 11.535], [6.109, 5.636, 7.82], [7.339, 0.576, 7.548], [0.159, 3.753, 10.14], [2.779, 5.827, 8.425], [5.842, 5.8, 6.233], [6.678, 1.872, 8.315], [9.803, 2.257, 7.992], [6.895, 0.259, 5.989], [4.351, 9.311, 9.719], [6.372, 10.179, 16.333], [9.73, 5.812, 13.684], [10.271, 7.116, 8.205], [10.006, 3.238, 6.674], [3.904, 2.819, 10.658], [7.574, 2.362, 14.332], [5.298, 10.439, 5.992], [7.347, 1.918, 9.734], [4.391, 4.509, 14.262], [10.113, 4.796, 7.12], [2.876, 5.554, 6.826], [8.895, 7.682, 8.863], [7.345, 0.164, 11.558], [3.555, 3.206, 14.789], [5.909, 8.911, 10.041], [8.797, 8.718, 12.998], [2.101, 4.2, 11.933], [8.03, 8.326, 7.658], [3.924, 5.592, 10.653], [1.516, 6.285, 6.24], [2.991, 1.408, 12.728], [10.443, 0.57, 11.957], [4.183, 9.732, 8.157], [7.324, 4.994, 17.614], [0.881, 2.665, 6.025], [4.234, 6.1, 6.102], [8.639, 8.87, 9.905], [0.681, 10.068, 18.48], [3.938, 10.588, 10.623], [2.831, 6.501, 9.882], [3.01, 3.944, 6.632], [10.464, 6.344, 6.781], [6.355, 4.455, 5.417], [4.367, 0.51, 7.195], [10.081, 5.179, 12.213], [0.387, 1.108, 10.416], [6.892, 5.349, 9.186], [2.219, 2.569, 6.944], [7.271, 3.165, 5.832], [0.373, 2.359, 9.313], [6.512, 4.344, 10.268], [9.401, 7.14, 5.775], [5.075, 1.674, 8.098], [8.268, 9.668, 14.201], [9.358, 10.191, 21.863], [9.331, 1.692, 12.406], [0.673, 2.508, 15.038], [5.858, 8.728, 20.47], [9.275, 5.903, 18.071], [2.358, 0.95, 20.283], [2.359, 3.476, 20.472], [7.609, 0.984, 22.239], [7.697, 8.677, 16.994], [2.121, 7.267, 16.254], [7.619, 10.011, 18.462], [7.607, 7.609, 20.76], [4.106, 6.235, 22.231], [9.38, 7.448, 16.736], [2.321, 6.026, 18.218], [2.359, 10.193, 21.864], [4.109, 9.043, 22.291], [9.356, 0.945, 20.28], [4.231, 3.225, 16.814], [7.62, 2.016, 18.73], [4.716, 4.308, 12.708], [0.519, 2.098, 18.576], [7.635, 7.335, 18.644], [5.805, 6.227, 18.154], [4.108, 0.985, 22.235], [2.358, 8.726, 20.472], [9.15, 2.197, 16.653], [5.859, 6.202, 20.278], [0.528, 8.778, 16.999], [4.108, 2.36, 20.764], [9.358, 3.471, 20.475], [5.858, 4.944, 21.86], [7.605, 3.795, 22.29], [4.107, 7.611, 20.761], [7.655, 3.838, 15.758], [7.607, 9.043, 22.286], [2.307, 1.389, 14.607], [4.175, 2.126, 18.618], [0.61, 3.792, 22.29], [9.503, 4.633, 16.539], [5.859, 10.194, 21.863], [9.36, 8.722, 20.472], [0.606, 6.233, 22.24], [0.489, 3.329, 16.923], [1.912, 10.09, 16.183], [9.362, 6.194, 20.279], [2.429, 0.677, 18.164], [2.352, 6.199, 20.281], [4.109, 3.794, 22.289], [2.085, 4.769, 16.435], [9.268, 0.859, 18.209], [0.608, 7.606, 20.765], [5.975, 7.569, 16.688], [5.975, 0.882, 18.124], [4.145, 10.168, 17.993], [0.609, 9.042, 22.291], [7.608, 6.236, 22.231], [4.209, 4.9, 17.916], [2.358, 4.943, 21.863], [7.607, 2.358, 20.765], [0.755, 7.412, 18.563], [3.966, 7.322, 18.592], [0.609, 2.357, 20.764], [5.858, 3.477, 20.469], [8.465, 5.045, 14.305], [0.606, 4.863, 18.453], [4.99, 8.844, 14.193], [5.861, 0.951, 20.282], [9.358, 4.942, 21.863], [0.606, 0.982, 22.235], [2.434, 2.151, 16.798], [4.131, 0.613, 15.268], [5.617, 4.555, 15.33], [4.113, 8.828, 16.228], [9.388, 1.143, 14.69], [5.448, 1.575, 12.307], [7.354, 2.256, 11.76], [5.88, 0.094, 14.311], [9.835, 9.556, 12.021], [0.783, 0.524, 13.371], [0.687, 5.76, 14.459], [6.003, 2.386, 16.724]]}, "run_times": ["melt and quench of 2 cells with the learned potential PET-MAD, 64 runs (155 atoms): 2,011 to 4,575 s each on 4 vCPUs (AMD EPYC, Intel Xeon).", "r²SCAN relaxation, 128 runs (155 atoms): 317 to 1,698 s each on 16 vCPUs (AMD EPYC, Intel Xeon).", "HSE06 single point, 4 runs (155 atoms): 602 to 861 s each on 16 vCPUs (AMD EPYC)."]}